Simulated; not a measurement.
{"formula": "C16H22F4I2N2", "space_group": "P-1", "property": "Bader charges", "method": {"name": "r²SCAN+rVV10, with Bader's analysis of the density", "program": "our DFT code", "known_error": "In our tests on over 100 crystals, our DFT code's and VASP's mean charges of an element differed by 0.01 e in the median, and by about 0.3 e at most, in perchlorates, where our DFT code's match a calculation with all the electrons."}, "notes": ["Sites are numbered by element in the order of the structure's list, and are given only where an element's atoms differ by 0.05 e or more.", "A Bader charge is not an oxidation state: in a salt it's usually smaller, and in an alloy it also counts how the atoms share the space.", "Our own script averages the atoms' charges, and gives any maximum of the density on a bond between two like atoms of a non-metal or metalloid to those atoms.", "The values leave out spin–orbit coupling.", "The remaining notes are on the crystal's structure and ground state.", "In a crystal of molecules, the gap in r²SCAN+rVV10 was typically 35 to 45% narrower than by G₀W₀ in our tests."], "values": {"mean_charges_e": {"C": 0.22, "H": 0.04, "N": -1.1, "I": 0.28, "F": -0.69}, "charges_of_unlike_sites_e": {"C1": 0.02, "C2": 0.02, "C3": 0.35, "C4": 0.02, "C5": -0.15, "C6": 0.59, "C7": 0.58, "C8": 0.35, "H1": -0.01, "H2": 0.0, "H3": 0.01, "H4": 0.01, "H5": 0.04, "H6": -0.02, "H7": -0.01, "H8": -0.02, "H9": -0.01, "H10": 0.39, "H11": 0.03}, "mean_basin_volumes_Å3": {"C": 8.5, "H": 6.6, "N": 11.3, "I": 39.7, "F": 15.0}}, "structure": {"cell": {"a": 5.17, "b": 5.942, "c": 15.034, "alpha": 99.5, "beta": 96.06, "gamma": 100.29}, "sites": [["C", "2i", 0.0222, 0.0026, 0.354], ["C", "2i", 0.1307, 0.2072, 0.4325], ["C", "2i", 0.2363, 0.96, 0.295], ["C", "2i", 0.2485, 0.4223, 0.3958], ["C", "2i", 0.3173, 0.5816, 0.9426], ["C", "2i", 0.4037, 0.694, 0.0318], ["C", "2i", 0.4179, 0.3863, 0.912], ["C", "2i", 0.4538, 0.3683, 0.3342], ["H", "2i", 0.0244, 0.7558, 0.5263], ["H", "2i", 0.0526, 0.1556, 0.6209], ["H", "2i", 0.0899, 0.4795, 0.3566], ["H", "2i", 0.1444, 0.959, 0.6882], ["H", "2i", 0.1595, 0.8186, 0.237], ["H", "2i", 0.2854, 0.1605, 0.4779], ["H", "2i", 0.3404, 0.5669, 0.4515], ["H", "2i", 0.3989, 0.9086, 0.3359], ["H", "2i", 0.3756, 0.6709, 0.6246], ["H", "2i", 0.4698, 0.1401, 0.2178], ["H", "2i", 0.4718, 0.4823, 0.6961], ["N", "2i", 0.3353, 0.1711, 0.2607], ["I", "2i", 0.0426, 0.7021, 0.8561], ["F", "2i", 0.3108, 0.8816, 0.0667], ["F", "2i", 0.3505, 0.2732, 0.8252]], "relaxed_in": "r²SCAN+rVV10", "starting_structure": "a measured one from the Crystallography Open Database"}, "ground_state": {"method": "r²SCAN+rVV10", "program": "our DFT code", "energy_above_hull_meV_per_atom": 241, "magnetic_order": "none"}, "notes_on_the_results": {"notes": ["The remaining notes are on the crystal's structure and ground state.", "Its volume ends 6% smaller than in the measured structure from which it began. The calculation leaves out thermal and zero-point expansion."]}, "run_times": {"this_property": ["Our DFT code, r²SCAN+rVV10 single point with Bader charges (46 atoms, 112 k-points): 27 s on 16 vCPUs (AMD EPYC)."]}}